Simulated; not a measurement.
{"formula": "Zr2Ti3Co2", "space_group": "C2/m", "property": "orbital make-up of the electronic states", "method": {"name": "r²SCAN, with Löwdin's projections of the states", "program": "our DFT code", "known_error": "In our tests on 61 crystals, our DFT code and VASP agreed within 0.05 eV on a centre and 1 point on a share nine times in ten, but another choice of orbitals often changes a share by 10 to 60% of itself, and typically moves a centre by 0.1 eV, or by 0.3 for an early metal's d and 0.7 for a metal's p."}, "notes": ["Our DFT code projects the states on free atoms' orbitals, made orthogonal by Löwdin's method, and our own script averages over energy, so counts and shares are approximate.", "A shell's centre is the mean energy of the middle 80% of its filled states, over all its element's atoms, and its marks are the means around their 10% and 90% points. Its count includes its share of the bonds, so a formally empty shell has one too.", "Energies are from the Fermi level, and states are counted down to −12 eV, or −17 for Zr 4d and Ti 3d. A shell may have gaps between its marks, so its centre is a mean and needn't be a level. Weight in a distant band can pull a mark far out, and the centre too.", "Densities of states are of both spins, and are converged to about 5%, except beside narrow peaks and in dips. Those at the Fermi level are averaged over about 0.1 eV, so beside a steep edge they take in its tail.", "The rest of the states lies in shells that aren't named, such as most elements' outer s, or in no orbital, as between the atoms. Most metals' empty p shells aren't projected on, so their neighbours' counts and shares take in part of that weight.", "The remaining notes are on the crystal's structure and ground state.", "r²SCAN puts the magnetic metals Cr, Fe and Co too low in energy beside many of their compounds, so one that has been made can seem unstable, most of all where that element is among its competing phases."], "caution": "The crystal's structure or ground state is in some doubt; see the notes after the results.", "values": {"filled_shells": {"Zr 4d": {"electrons_per_atom": 3.1, "centre_eV": -1.58, "lower_mark_eV": -3.3, "upper_mark_eV": -0.3}, "Ti 3d": {"electrons_per_atom": 3.0, "centre_eV": -1.59, "lower_mark_eV": -3.2, "upper_mark_eV": -0.3}, "Co 3d": {"electrons_per_atom": 7.9, "centre_eV": -2.02, "lower_mark_eV": -2.9, "upper_mark_eV": -0.9}}, "states_at_the_fermi_level_per_eV_per_atom": 1.01, "mean_states_per_eV_per_atom_in_ranges_from_the_fermi_level": {"−1.5 to 0 eV": 1.13, "−0.3 to 0 eV": 1.17, "0 to 0.3 eV": 0.78, "0 to 1.5 eV": 1.1}, "shares_at_the_fermi_level_percent": {"Ti 3d": 36, "Zr 4d": 30, "Co 3d": 18, "the rest": 16}, "states_at_the_fermi_level_per_eV_per_atom_of_its_element": {"Zr 4d": 1.06, "Ti 3d": 0.85, "Co 3d": 0.63}}, "structure": {"cell": {"a": 10.333, "b": 3.827, "c": 6.74, "beta": 118.8}, "sites": [["Zr", "4i", 0.3576, 0, 0.2086], ["Ti", "2a", 0, 0, 0], ["Ti", "4i", 0.129, 0, 0.4515], ["Co", "4i", 0.3587, 0, 0.7849]], "relaxed_in": "r²SCAN", "starting_structure": "a calculated one from the Alexandria database"}, "ground_state": {"method": "r²SCAN", "program": "our DFT code", "energy_above_hull_meV_per_atom": 106, "magnetic_order": "none"}, "notes_on_the_results": {"notes": ["Within 1.5 eV of the Fermi level the density of states, per eV and atom and averaged over about 0.1 eV, is highest (1.49) at −0.45 eV. Within 1.5 eV of the Fermi level it is lowest (0.73) at +0.15 eV.", "The remaining notes are on the crystal's structure and ground state.", "Started from a learned potential's guess instead, DFT relaxes the crystal into another form, with space group C2/m and 16.75 Å³ per atom, which is 46 meV per atom lower, and which the energy above the hull doesn't count."]}, "run_times": {"this_property": ["Our DFT code, r²SCAN single point with density of states (7 atoms, 11×11×11 k-mesh, 20×20×20 k-mesh for the density of states): 81 s on 16 vCPUs (AMD EPYC)."]}}